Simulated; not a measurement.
{"formula": "CuAuSb2", "space_group": "Amm2", "property": "orbital make-up of the electronic states", "method": {"name": "r²SCAN, with Löwdin's projections of the states", "program": "our DFT code", "known_error": "In our tests on 61 crystals, our DFT code and VASP agreed within 0.05 eV on a centre and 1 point on a share nine times in ten, but another choice of orbitals often changes a share by 10 to 60% of itself, and typically moves a centre by 0.1 eV, or by 0.3 for an early metal's d and 0.7 for a metal's p."}, "notes": ["Our DFT code projects the states on free atoms' orbitals, made orthogonal by Löwdin's method, and our own script averages over energy, so counts and shares are approximate.", "A shell's centre is the mean energy of the middle 80% of its filled states, over all its element's atoms, and its marks are the means around their 10% and 90% points. Its count includes its share of the bonds, so a formally empty shell has one too.", "Energies are from the Fermi level, and states are counted down to −12 eV, or −17 for Sb 5s and Sb 5p. A shell may have gaps between its marks, so its centre is a mean and needn't be a level. Weight in a distant band can pull a mark far out, and the centre too.", "Densities of states are of both spins, and are converged to about 5%, except beside narrow peaks and in dips. Those at the Fermi level are averaged over about 0.1 eV, so beside a steep edge they take in its tail.", "The rest of the states lies in shells that aren't named, such as most elements' outer s, or in no orbital, as between the atoms. Most metals' empty p shells aren't projected on, so their neighbours' counts and shares take in part of that weight.", "These states are calculated without spin–orbit coupling, which would split Au 5d and Sb 5p."], "values": {"filled_shells": {"Cu 3d": {"electrons_per_atom": 9.7, "centre_eV": -3.02, "lower_mark_eV": -4.1, "upper_mark_eV": -2.1}, "Au 5d": {"electrons_per_atom": 9.6, "centre_eV": -5.22, "lower_mark_eV": -6.3, "upper_mark_eV": -3.2}, "Sb 5s": {"electrons_per_atom": 1.8, "centre_eV": -9.25, "lower_mark_eV": -11.4, "upper_mark_eV": -2.9}, "Sb 5p": {"electrons_per_atom": 3.4, "centre_eV": -3.36, "lower_mark_eV": -6.8, "upper_mark_eV": -0.6}}, "states_at_the_fermi_level_per_eV_per_atom": 0.29, "mean_states_per_eV_per_atom_in_ranges_from_the_fermi_level": {"−1.5 to 0 eV": 0.48, "−0.3 to 0 eV": 0.35, "0 to 0.3 eV": 0.29, "0 to 1.5 eV": 0.31}, "shares_at_the_fermi_level_percent": {"Sb 5p": 67, "Cu 3d": 9, "Au 5d": 8, "Sb 5s": 6, "the rest": 10}, "states_at_the_fermi_level_per_eV_per_atom_of_its_element": {"Cu 3d": 0.1, "Au 5d": 0.089, "Sb 5s": 0.036, "Sb 5p": 0.39}}, "structure": {"cell": {"a": 4.622, "b": 4.955, "c": 8.118}, "sites": [["Cu", "2a", 0, 0, 0], ["Au", "2b", 0.5, 0, 0.1648], ["Sb", "2a", 0, 0, 0.3541], ["Sb", "2b", 0.5, 0, 0.827]], "relaxed_in": "r²SCAN", "starting_structure": "a calculated one from the Alexandria database"}, "ground_state": {"method": "r²SCAN", "program": "our DFT code", "energy_above_hull_meV_per_atom": 89, "magnetic_order": "none"}, "notes_on_the_results": {"notes": ["Within 1.5 eV of the Fermi level the density of states, per eV and atom and averaged over about 0.1 eV, is highest (0.65) at the lower end of that range. Within 1.5 eV of the Fermi level it is lowest (0.28) at +1.15 eV."]}, "run_times": {"this_property": ["Our DFT code, r²SCAN single point with density of states (4 atoms, 648 k-points, 3,584-point k-mesh for the density of states): 1.8 min on 4 vCPUs (Intel Xeon)."]}}